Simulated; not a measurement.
{"formula": "Cs3Co2F9", "space_group": "C2/c", "property": "electric field gradients and quadrupole couplings", "method": {"name": "r²SCAN+U (U = 2.3 eV on Co)", "program": "dft", "known_error": "In our tests on 74 crystals, none a known magnet or with a U, 83 quadrupole couplings lay typically 10% from the measured ones, but small ones can be far off, and in four salts with nearly degenerate d orbitals Fe's Mössbauer splittings were mostly 1.6 to 3 times too large."}, "notes": ["The gradients are for atoms at rest. Vzz is the tensor's principal value of largest size. A coupling is the size of eQVzz/h, for the isotope's tabulated quadrupole moment Q (Stone, IAEA, INDC(NDS)-0833, 2021). A site's number counts its element's sites in the structure's order.", "The gradients are those of the magnetic state, whose order, uneven filling of the orbitals or slight distortion can give a site a gradient or an asymmetry that the structure's symmetry forbids. Where it makes a site's atoms differ, the largest is given. An NQR line leaves out the hyperfine field of that order, which would split it.", "The remaining notes are on the crystal's structure and ground state.", "In our tests on five chlorides and bromides, the gap in r²SCAN with a U was up to 1.5 eV too narrow. We have tested no fluoride, whose gap may be several eV too narrow.", "r²SCAN+U can choose the wrong magnetic order, or give one to a crystal that really has none.", "With a U, an order of the d orbitals can distort a crystal far more than it really does."], "caution": "The crystal's structure or ground state is in some doubt; see the notes after the results.", "values": {"sites": {"Cs1": {"Vzz_1e21_V_per_m2": 3.62, "asymmetry": 0.62, "isotope": "133Cs", "quadrupole_coupling_size_MHz": 0.3, "highest_NQR_line_MHz": 0.062}, "Cs2": {"Vzz_1e21_V_per_m2": 1.52, "asymmetry": 0.11, "isotope": "133Cs", "quadrupole_coupling_size_MHz": 0.126, "highest_NQR_line_MHz": 0.027}, "Co": {"Vzz_1e21_V_per_m2": 20.5, "asymmetry": 0.2, "Vzz_axis": "at 36° to its shortest bond (to F)", "isotope": "59Co", "quadrupole_coupling_size_MHz": 208, "highest_NQR_line_MHz": 44.4}, "F1": {"Vzz_1e21_V_per_m2": -5.7, "asymmetry": 0.32}, "F2": {"Vzz_1e21_V_per_m2": -7.17, "asymmetry": 0.13}, "F3": {"Vzz_1e21_V_per_m2": 8.77, "asymmetry": 0.27}, "F4": {"Vzz_1e21_V_per_m2": 8.65, "asymmetry": 0.63}, "F5": {"Vzz_1e21_V_per_m2": 8.81, "asymmetry": 0.25}}}, "structure": {"cell": {"a": 11.609, "b": 10.949, "c": 7.966, "beta": 94.43}, "sites": [["Cs", "4e", 0, 0.0874, 0.25], ["Cs", "8f", 0.1721, 0.4239, 0.0945], ["Co", "8f", 0.0969, 0.2516, 0.653], ["F", "4e", 0, 0.6116, 0.25], ["F", "8f", 0.0655, 0.1826, 0.8812], ["F", "8f", 0.0751, 0.3208, 0.4441], ["F", "8f", 0.1596, 0.1022, 0.5867], ["F", "8f", 0.2298, 0.3173, 0.7543]], "relaxed_in": "r²SCAN+U (U = 2.3 eV on Co)", "starting_structure": "a calculated one from the Alexandria database"}, "ground_state": {"method": "r²SCAN+U", "program": "dft", "energy_above_hull_meV_per_atom": 10, "magnetic_order": "ferromagnetic", "kind_of_order_is_decided_in_this_method": false}, "notes_on_the_results": {"notes": ["By Löwdin's projections, Co's d orbitals hold 6.74 electrons, and dxy + dx²−y² − (dxz + dyz)/2 − dz² is +0.75, with z along the axis of Vzz. These counts move charge from anions to cations, so they compare only between sites with like neighbours, and to about 0.03 electron. A positive imbalance makes Vzz more positive, but uneven p orbitals, which aren't counted, often outweigh it.", "The remaining notes are on the crystal's structure and ground state.", "The crystal's relaxation began in space group R-3c with 28 atoms in the primitive cell, and didn't keep that symmetry.", "The magnetic order is undecided, since the lowest states are too close to rank with confidence.", "The electrons with a U may settle in several states, and this is the lowest that a search found in this cell."]}, "run_times": {"this_property": ["r²SCAN+U single point with electric field gradients (28 atoms, 80 k-points, spin-polarised): 99 s on 16 vCPUs (Intel Xeon).", "r²SCAN+U single point (28 atoms, 80 k-points, spin-polarised): 1.7 min on 16 vCPUs (Intel Xeon).", "Together these used 54 vCPU-minutes."]}}